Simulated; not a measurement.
{"fragment": "Br", "formula": "Br", "face": "ε-TaN(10-11)", "about": "Part of a network of reactions for the thermal atomic layer deposition of TaN on itself. The slab was cut from the crystal at rev-vdW-DF2's lattice (a = 5.210, c = 2.913 Å), and is 9.2 Å thick, with its lowest 58% of atoms held and N outermost. In rev-vdW-DF2 it had the lowest surface energy of 12 endings with the film's own formula, of 4 low-index faces that aren't polar, each in its smallest cell. In rev-vdW-DF2's tests of this slab with Cl, CO and an adatom, a finer k-mesh than the energies' moved an energy of adsorption by up to 0.02 eV (0.7%), a wider cell (where the site was the same) by 0.006 eV (0.3%), and more held layers by 0.03 eV (1.1%), where the percentages are of those energies' mean size. Vibrations are taken on a rigid slab, so by the reduced mass the stretch of a bond to one of its N, other than H's, can be a quarter or more too low. The film is taken to be this form of the crystal, though it may grow in another, or be amorphous.", "method": "Plane-wave PAW DFT. rev-vdW-DF2 made the structures and vibrations, from starts that learned potentials proposed, and r²SCAN+rVV10, optB88-vdW and RPBE are single points on those structures. optB88-vdW is close kin to rev-vdW-DF2, so their agreement shows little, and RPBE has no dispersion, so it binds large fragments too weakly. A star marks what is adsorbed. Each fragment is alone in its cell on a clean face, where a film that grows is crowded and rough. Energies are electronic, with no zero-point energy unless they say so. The slab is Ta48N48, with its lowest 56 atoms held, in a cell of 1.12 nm² by 25 Å, with a dipole correction. Its k-mesh is 2×2 shifted for structures and 3×3 shifted for energies, which are extrapolated from a Gaussian smearing of 0.2 eV. Each energy had a search for lower electronic states. rev-vdW-DF2's also tested for a magnet, and the other methods have spin only where it found one. Free molecules and solids were relaxed in rev-vdW-DF2 too, in cells and meshes of their own, and each method has one cutoff for them and the slab. Atoms count as bonded within 1.22 times the sum of their covalent radii plus 0.1 Å, and hollows of different stacking aren't told apart. Wavenumbers are with the slab held still, so by the reduced mass the stretch of a bond to one of its atoms is too low, by up to about half where that atom is much the lighter.", "search": "The learned potential PET-MAD relaxed 32 starts, which were made by docking it at random sites. Another learned potential relaxed 48 more starts. DFT relaxed 1 of the proposed structures.", "known_errors": ["Against 9 binding energies of H, O and small molecules on Ru, Rh and Ir, derived from measurements, the mean absolute error was 0.33 eV (29% of the mean size) in rev-vdW-DF2, 0.49 (43%) in r²SCAN+rVV10, 0.33 (29%) in optB88-vdW and 0.29 (25%) in RPBE. In rev-vdW-DF2, all of them were too strong. RPBE's error is mostly that of NH₃ and two alkanes, which it binds too weakly or not at all. In rev-vdW-DF2, 7 differences between them of over 0.2 eV (0.61 on average) were 25% off, and 100% had the right sign. So rev-vdW-DF2 missed our pass mark (0.2 eV and 25%, with differences under 50% off and 85% right in sign). Trends between faces are barely tested. No measured case had a halogen, a precursor or a large ligand, or was on Mo or a compound.", "A random 75 early fragments were searched again, about three times as hard and from another seed. In rev-vdW-DF2 that found a state over 0.1 eV lower (3% of a mean formation energy) in 6 of them, by at most 0.8 eV. The larger ones among them had had about 50 to 65 starts on PET-MAD, where later ones have 112."], "adsorption_energy_eV": {"reaction": "Br(g) → Br*", "unpaired_electrons_in_the_gas": 1, "rev-vdW-DF2": -4.3, "r²SCAN+rVV10": -4.51, "optB88-vdW": -4.32, "RPBE": -3.75, "range": "0.76 eV, 18% of their mean size (0.21 eV without RPBE)", "signs": "agree"}, "formation_energy_eV": {"reaction": "HBr(g) → Br* + 0.5 H2(g)", "rev-vdW-DF2": -2.61, "r²SCAN+rVV10": -2.82, "optB88-vdW": -2.69, "RPBE": -2.16, "range": "0.66 eV, 26% of their mean size (0.21 eV without RPBE)", "signs": "agree"}, "desorption": {"about": "Whole, by detailed balance with an ideal gas, assuming that every collision sticks with no barrier, on 15 sites a nm². It may react sooner. The adsorbate's atoms vibrate harmonically on a rigid slab, with imaginary modes and those under 50 cm⁻¹ raised to that, which understates the entropy of what is loosely bound.", "°C": [200, 300, 400], "rev-vdW-DF2_zero_point_change_on_adsorbing_eV": 0.02, "free_energy_of_adsorption_at_10_Pa_eV": {"rev-vdW-DF2": [-3.31, -3.1, -2.9], "r²SCAN+rVV10": [-3.52, -3.32, -3.12], "optB88-vdW": [-3.33, -3.13, -2.93], "RPBE": [-2.76, -2.56, -2.36]}, "log10_rate_constant_per_s": {"rev-vdW-DF2": [-31.3, -23.4, -17.8], "r²SCAN+rVV10": [-33.6, -25.3, -19.5], "optB88-vdW": [-31.5, -23.6, -18.0], "RPBE": [-25.5, -18.6, -13.8], "range": [8.1, 6.7, 5.7], "range_without_RPBE": [2.3, 1.9, 1.7]}}, "in_rev-vdW-DF2": {"bonded": "Br to 2 Ta", "bonds_to_the_slab_Å": {"Br1–Ta(s)": [2.62, 2.91]}, "bader_charge_e": -0.57, "work_function_eV": {"clean": 4.28, "with_it": 4.42}, "d_band_centre_of_the_bonded_atoms_when_clean_eV": 0.88, "largest_move_of_a_slab_atom_Å": 0.06, "wavenumbers_cm-1": "49 77 163", "structure_Å": "Br1 0.00 0.00 1.46; Ta(s) -1.43 -1.09 -0.83; Ta(s) 0.82 1.53 -0.51"}, "run_times": ["a search for a fragment's poses with the learned potential PET-MAD (97 atoms): 71 s on 16 vCPUs (AMD EPYC).", "relaxations with a learned potential, and not DFT (97 atoms): 5 s on one shared H100.", "rev-vdW-DF2 relaxation of a slab, 2 runs (96 to 97 atoms): 72 to 123 s each on 16 vCPUs (AMD EPYC, Intel Xeon).", "rev-vdW-DF2 single point on a slab, with a search for lower electronic states, 3 runs (96 to 97 atoms): 51 to 1,028 s each on 16 vCPUs (AMD EPYC, Intel Xeon).", "r²SCAN+rVV10 single point on a slab, with a search for lower electronic states, 2 runs (96 to 97 atoms): 369 to 514 s each on 16 vCPUs (AMD EPYC, Intel Xeon).", "optB88-vdW single point on a slab, with a search for lower electronic states, 2 runs (96 to 97 atoms): 78 to 95 s each on 16 vCPUs (AMD EPYC).", "RPBE single point on a slab, with a search for lower electronic states, 2 runs (96 to 97 atoms): 68 to 153 s each on 16 vCPUs (AMD EPYC, Intel Xeon).", "rev-vdW-DF2 force constants of an adsorbate by finite differences in the DFT code (97 atoms): 126 s on 16 vCPUs (AMD EPYC)."]}